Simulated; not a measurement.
{"formula": "Sc2V2O7", "space_group": "Fd-3m", "property": "orbital make-up of the electronic states", "method": {"name": "r²SCAN+U (U = 1 eV on V), with Löwdin's projections of the states", "program": "our DFT code", "known_error": "In our tests on eleven compounds of Cr to Ni, VASP's U, which acts on other orbitals than our DFT code's, gave the d states 1 to 9 points more of the valence edge, in one made the lowest empty state another band's, and moved the d states' centre up by up to 0.4 eV and the anion's p down by up to 0.6 in the five where those were compared, while another choice of orbitals often changes a share by 10 to 60% of itself."}, "notes": ["Our DFT code projects the states on free atoms' orbitals, made orthogonal by Löwdin's method, and our own script averages over energy, so counts and shares are approximate.", "A shell's centre is the mean energy of the middle 80% of its filled states, over all its element's atoms, and its marks are the means around their 10% and 90% points. Its count includes its share of the bonds, so a formally empty shell has one too.", "What a shell has below the lowest energy that is counted, as in the 2s bands of N, O and F, is left out, so its count can be short.", "Energies are from the valence-band top, and states are counted down to −12 eV. A shell may have gaps between its marks, so its centre is a mean and needn't be a level. Weight in a distant band can pull a mark far out, and the centre too.", "The U lowers the filled states of the shell that it acts on and raises the empty ones, so these figures depend on its size.", "The shares of the highest filled and the lowest empty state are means over any states that are degenerate with them. Those within 0.3 eV can differ, since a flatter band nearby can outweigh that state.", "The rest of the states lies in shells that aren't named, such as most elements' outer s, or in no orbital, as between the atoms. Most metals' empty p shells aren't projected on, so their neighbours' counts and shares take in part of that weight.", "The d shell of Sc is wide enough to take in part of the neighbours' states, so its weight in the filled states can be too high.", "The remaining notes are on the crystal's structure and ground state.", "r²SCAN+U can choose the wrong magnetic order, or give one to a crystal that really has none.", "A U can give moments to a compound with one d electron that really has none, as it does the metal SrVO₃, and VO₂, whose ions really pair."], "caution": "The crystal's structure or ground state is in some doubt; see the notes after the results.", "structure": {"origin_choice": 2, "cell": {"a": 9.694}, "sites": [["Sc", "16c", 0, 0, 0], ["V", "16d", 0.5, 0.5, 0.5], ["O", "8a", 0.125, 0.125, 0.125], ["O", "48f", 0.4128, 0.125, 0.125]], "relaxed_in": "r²SCAN+U (U = 1 eV on V)", "starting_structure": "a calculated one from the Alexandria database"}, "values": {"filled_shells": {"Sc 3d": {"electrons_per_atom": 1.1, "centre_eV": -4.11, "lower_mark_eV": -5.7, "upper_mark_eV": -2.1}, "V 3d": {"electrons_per_atom": 2.9, "centre_eV": -3.58, "lower_mark_eV": -6.0, "upper_mark_eV": -0.2}, "O 2p": {"electrons_per_atom": 4.9, "centre_eV": -3.72, "lower_mark_eV": -5.8, "upper_mark_eV": -1.7}}, "shares_within_0.3_eV_of_the_valence_band_top_percent": {"V 3d": 71, "O 2p": 24, "Sc 3d": 2, "the rest": 3}, "shares_within_0.3_eV_of_the_conduction_band_bottom_percent": {"V 3d": 89, "O 2p": 7, "Sc 3d": 1, "the rest": 2}, "shares_of_the_highest_filled_state_percent": {"V 3d": 70, "O 2p": 26, "Sc 3d": 2, "the rest": 3}, "shares_of_the_lowest_empty_state_percent": {"V 3d": 96, "Sc 3d": 1, "the rest": 2}, "other_spins_edge_below_the_valence_band_top_eV": 1.11, "other_spins_edge_above_the_conduction_band_bottom_eV": 0.94, "top_and_bottom_have_opposite_spins": false}, "ground_state": {"method": "r²SCAN+U", "program": "our DFT code", "energy_above_hull_meV_per_atom": 56, "magnetic_order": "ferromagnetic"}, "notes_on_the_results": {"notes": ["The remaining notes are on the crystal's structure and ground state.", "Another structure of this formula, one from the Materials Project in space group C2/m, lies 38 meV per atom below the crystal.", "The gap depends on the magnetic order: on the k-points of the final runs in r²SCAN+U, an order with opposed spins at +5.1 meV per V has a gap about 0.4 eV wider than the given order's.", "The electrons with a U may settle in several states, and this is the lowest that a search found in this cell."]}, "run_times": {"this_property": ["Our DFT code, r²SCAN+U single point with density of states (22 atoms, 6×6×6 k-mesh, 10×10×10 k-mesh for the density of states, spin-polarised): 25 s on 16 vCPUs (AMD EPYC)."]}}